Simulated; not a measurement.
{"formula": "Y2Cu2Ga", "space_group": "Cmmm", "property": "relaxed structure and formation energy", "method": {"name": "r²SCAN", "program": "dft", "known_error": "On alloys and other crystals with few anions or none in our tests, it missed measured formation enthalpies by 0.05 eV per atom and volumes by 1.5% on average. Its competing phases and elements may have used any of our builds. Put on one zero, their energies agreed within 0.13 meV per atom in nine of ten, but about one magnetic run in fifty ended in another state."}, "notes": ["A learned potential took the relaxation's first steps, and DFT finished it. No distortion of lower symmetry was looked for, except any that an order of spins or orbitals brings, so the crystal may be unstable against one.", "The hull is built from a list of measured and predicted phases of these elements, in the same method. Most of those were relaxed by a learned potential and then loosely by DFT, which in a few left the potential's cell as it was.", "In our tests the cohesive energies of 22 transition metals missed by 0.4 eV per atom on average, and a compound carries its elements' errors in proportion.", "The states at the Fermi level are averaged over about 0.1 eV.", "The formation energy is relative to hcp Y (ferromagnetic in r²SCAN, unlike the real metal; the moments lower that metal by about 40 meV per Y atom), fcc Cu and α-Ga."], "caution": "Some of these results are doubtful; see the notes after them.", "structure": {"cell": {"a": 4.14, "b": 13.461, "c": 3.562}, "sites": [["Y", "4i", 0, 0.1256, 0], ["Cu", "4j", 0, 0.3013, 0.5], ["Ga", "2c", 0.5, 0, 0.5]], "relaxed_in": "r²SCAN", "before_relaxation": {"source": "a calculated one from the Alexandria database", "space_group": "Cmmm", "cell": {"a": 4.194, "b": 13.549, "c": 3.566}, "sites": [["Y", "4i", 0, 0.126, 0], ["Cu", "4j", 0, 0.3015, 0.5], ["Ga", "2c", 0.5, 0, 0.5]]}}, "values": {"formation_energy_eV_per_atom": -0.419, "energy_above_hull_meV_per_atom": 34, "cohesive_energy_eV_per_atom": 4.19, "band_gap_eV": 0.0, "states_at_fermi_level_per_eV_per_atom": 0.56, "unenhanced_sommerfeld_coefficient_mJ_per_K2_per_mol_of_atoms": 1.32, "density_g_per_cm3": 6.27, "volume_Å3_per_atom": 19.85, "magnetic_order": "none", "dimensions_of_bonding": 3, "is_polar": false, "nearest_neighbours_Å": {"Cu–Cu": 2.49, "Cu–Ga": 2.67, "Y–Cu": 2.9}, "neighbours": {"Y": "6 Cu (4 at 2.90 and 2 at 2.96 Å), 4 Ga at 3.21 Å and 3 Y (1 at 3.38 and 2 at 3.56 Å)", "Cu": "2 Cu at 2.49 Å, 1 Ga at 2.67 Å and 6 Y (4 at 2.90 and 2 at 2.96 Å)", "Ga": "2 Cu at 2.67 Å (180° apart) and 8 Y at 3.21 Å"}, "shortest_distances_of_other_pairs_Å": {"Ga–Ga": 3.56}, "lowest_mixture_of_other_formulas": [{"formula": "YCu2", "space_group": "Imma", "share_of_atoms": 0.6, "formation_energy_eV_per_atom": -0.244, "structure_is_from": "the Materials Project"}, {"formula": "YGa", "space_group": "Cmcm", "share_of_atoms": 0.4, "formation_energy_eV_per_atom": -0.764, "structure_is_from": "the Materials Project"}], "energy_above_that_mixture_meV_per_atom": 34}, "notes_on_the_results": {"notes": ["Learned potentials relaxed some other structures of this formula and put them higher, and DFT didn't calculate them, so one may still be lower. The nearest is in space group P4/mbm, and is estimated to lie about 25 meV per atom higher.", "The relaxed crystal is itself among the listed phases, one from Alexandria.", "No lower state came from starting with parallel or opposed spins."]}, "run_times": {"relaxation_and_ground_state": ["The learned potential PET-MAD, first guess at the structure, which DFT may not use (5 atoms): 9 s on 4 vCPUs (AMD EPYC).", "r²SCAN single point, 10 runs: from 4 s (5 atoms, 336 k-points, light settings) to 26 s (10 atoms, 192 k-points, spin-polarised, light settings) on 4 vCPUs (AMD EPYC), summing to 1.9 min.", "r²SCAN single point, 2 runs (10 atoms, spin-polarised, light settings): 7 s (192 k-points) and 9 s (168 k-points) on 16 vCPUs (AMD EPYC).", "r²SCAN relaxation (5 atoms, 384 k-points, 6 steps): 20 s on 4 vCPUs (AMD EPYC).", "r²SCAN relaxation (5 atoms, 864 k-points, 5 steps): 12 s on 16 vCPUs (AMD EPYC).", "r²SCAN single point with band energies (5 atoms, 448 k-points, bands at 346 k-points): 24 s on 4 vCPUs (AMD EPYC).", "Together these used 19 vCPU-minutes."]}}